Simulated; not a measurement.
{"formula": "Sc2Mg", "space_group": "C2/m", "property": "magnetic ground state among collinear orders", "method": {"name": "r²SCAN", "program": "dft", "known_error": "On metals with no moment on V to Ni or in an f shell in our tests, it told rightly whether a magnet has a net moment or is an antiferromagnet in 4 of 7, gave moments to 7 of 18 that have no magnetic order, and made weak magnets' moments several times too large. Its competing phases and elements may have used any of our builds. Put on one zero, their energies agreed within 0.13 meV per atom in nine of ten, but about one magnetic run in fifty ended in another state."}, "notes": ["The moments are spins alone, and a site's is that within a sphere whose radius is about 0.4 of its atom's shortest bond.", "A label such as Sc1 counts that element's sites, in the structure's order.", "r²SCAN can give a metal moments that are too large, or that the real one lacks, and can choose the wrong order."], "caution": "Some of these results are doubtful; see the notes after them.", "values": {"magnetic_order": "antiferromagnetic", "kind_of_order_is_decided_in_this_method": true, "net_moment_μB_per_formula_unit": 0.0, "site_moments_μB": {"Sc1": [0.09, -0.09], "Sc2": [0.22, -0.22], "Mg": [0.06, -0.06]}, "list_of_orders": [{"order": "the ground state's order (spins opposed in all of the Sc2–Sc2 pairs at 3.16 Å)", "energy_meV_per_magnetic_atom": -6.1}, {"order": "spins opposed in all of the Sc2–Sc2 pairs at 3.16 Å, none of the Sc1–Sc1 pairs at 3.16 Å, all of the Sc1–Sc2 pairs at 3.28 Å, none of the Sc1–Sc1 pairs at 3.29 Å and 1/3 at 4.57 Å", "energy_meV_per_magnetic_atom": -4.3}, {"order": "parallel spins", "energy_meV_per_magnetic_atom": 0}]}, "structure": {"cell": {"a": 11.967, "b": 3.259, "c": 7.723, "beta": 104.53}, "sites": [["Sc", "4i", 0.0261, 0, 0.3077], ["Sc", "4i", 0.3043, 0, 0.3647], ["Mg", "4i", 0.3609, 0, 0.9757]], "relaxed_in": "r²SCAN", "starting_structure": "a calculated one from the Alexandria database"}, "ground_state": {"method": "r²SCAN", "program": "dft", "energy_above_hull_meV_per_atom": 27}, "notes_on_the_results": {"notes": ["By their coarse meshes of k-points, the list's energies can be several meV off.", "Another structure of this formula, one from the Materials Project in space group Cmcm, lies 21 meV per atom below the crystal.", "Spins are opposed in all of the Sc2–Sc2 pairs at 3.17 Å and in none at 3.26 Å. The spins form (100) layers 1.3 to 4.5 Å apart, two up and two down.", "This is the lowest state found from 14 collinear starts. The list's distances and energies, per magnetic atom, are from rougher runs with fewer k-points, on the structure relaxed from parallel spins. With the two compared states relaxed and with the full k-points, this state lies 8.5 meV per magnetic atom below parallel spins. The list leaves out further states, from +0.8 up. The atoms that count as magnetic here are half of the Sc."]}}